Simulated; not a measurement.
{"formula": "CsRbBrCl", "space_group": "F-43m", "property": "spin–orbit splittings at the band edges", "method": {"name": "r²SCAN with spin–orbit coupling", "program": "dft", "known_error": "In our tests on 11 semiconductors with no atom heavier than tellurium, r²SCAN's split-off energies were typically 5% under the measured ones (in Carrier and Wei, arXiv:cond-mat/0403409), while its gaps are usually too narrow, and its spin splittings have had only one test against measurement (Sakano et al., arXiv:1205.3005)."}, "notes": ["The bands, and so the gap, were made self-consistent with spin–orbit coupling, with no atom moved.", "The remaining notes are on the crystal's structure and ground state.", "The gap of a halide in r²SCAN+rVV10 is typically 25 to 35% too narrow, by our tests."], "values": {"r²SCAN_gap_without_the_coupling_eV": 5.56, "r²SCAN_gap_with_the_coupling_eV": 5.47, "valence_top_at": "Γ", "conduction_bottom_at": "Γ", "valence_split_off_energy_eV": 0.27, "valence_spin_splitting_meV": 0, "conduction_spin_splitting_meV": 0, "conduction_spin_splitting_coefficient_α_eV_Å": "under 0.05"}, "structure": {"cell": {"a": 8.188}, "sites": [["Cs", "4a", 0, 0, 0], ["Rb", "4b", 0.5, 0.5, 0.5], ["Br", "4c", 0.25, 0.25, 0.25], ["Cl", "4d", 0.75, 0.75, 0.75]], "relaxed_in": "r²SCAN+rVV10", "starting_structure": "a calculated one from the Alexandria database"}, "ground_state": {"method": "r²SCAN+rVV10", "program": "dft", "energy_above_hull_meV_per_atom": 24, "magnetic_order": "none"}, "notes_on_the_results": {"notes": ["Without the coupling, the valence edge at X has three levels within 180 meV. With it, the second pair of levels there lies 115 meV lower than the first, and the third 358 meV lower. That fits one threefold level which the crystal field has split, with a split-off energy of 271 meV, though the levels' orbitals weren't examined.", "Without the coupling, the conduction edge isn't a threefold level that lies clear of the other bands, so it gets no split-off energy.", "Spins at the valence edge: the band's two branches lie within 1 meV of each other. At Γ the level is fourfold, or nearly, so no one linear coefficient describes it.", "Spins at the conduction edge: the band's two branches lie within 1 meV of each other. Near Γ they have no splitting that is linear in k, or one with a coefficient under 0.05 eV Å."]}, "run_times": {"this_property": ["r²SCAN single point, 2 runs (4 atoms): 5 s (4×4×4 k-mesh) and 6 s (7×7×7 k-mesh) on 4 vCPUs (Intel Xeon).", "r²SCAN single point with band energies, 2 runs (4 atoms, 4×4×4 k-mesh): 5 s (bands at 12 k-points) and 8 s (bands at 33 k-points) on 4 vCPUs (Intel Xeon).", "r²SCAN+SOC single point with band energies (4 atoms, 4×4×4 k-mesh, with a search for the band edges over many further k-points): 9 s on 16 vCPUs (Intel Xeon).", "Together these used 4.0 vCPU-minutes."]}}